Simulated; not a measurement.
{"formula": "Hf3GeO8", "space_group": "I-42m", "property": "point defect", "of": {"defect": "O vacancy", "site": ["O", "8i", 0.2148, 0.2148, 0.4113]}, "method": {"name": "DD-RSH-CAM supercell at one k-point, with the atoms held where r²SCAN left them after a search in PBEsol, and corrected for its size", "program": "VASP 6.6.1, with our DFT code for the band gap and the permittivities, and pydefect 0.10.1 for the correction", "known_error": "Seven anion vacancies' levels were 0.2 eV from measured ones on average."}, "notes": ["The remaining notes are on the crystal's structure and ground state.", "The gap in r²SCAN is typically 20 to 30% too narrow, by our tests."], "caution": "Some of these results are doubtful; see the notes after them.", "structure": {"cell": {"a": 4.984, "c": 10.442}, "sites": [["Hf", "2a", 0, 0, 0], ["Hf", "4d", 0, 0.5, 0.25], ["Ge", "2b", 0, 0, 0.5], ["O", "8i", 0.1966, 0.1966, 0.1599], ["O", "8i", 0.2148, 0.2148, 0.4113]], "relaxed_in": "r²SCAN", "starting_structure": "a calculated one from the Materials Project"}, "values": {"host_band_gap_eV": 7.51, "stable_charges": null, "transition_levels": [{"charges": "+2/0", "above_valence_band_eV": 3.85, "below_conduction_band_eV": 3.66}]}, "ground_state": {"method": "r²SCAN", "program": "our DFT code", "energy_above_hull_meV_per_atom": 12, "magnetic_order": "none"}, "notes_on_the_results": {"notes": ["Charges from +2 to −4 were calculated, in a supercell of 60 atoms whose images lie 9.5 Å apart. There, at one mean-value k-point, away from Γ, VASP relaxed 21 defect structures with PBEsol, and then, with r²SCAN, the best at each charge that the defect held. A relaxation stops, often at its first step in the second functional, once it is predicted to gain under 4 meV more in the first or 8 meV in the second, and that gain is counted. One that runs out of steps may have up to 50 meV left. The size correction (after Kumagai and Oba) uses a static permittivity of 15 to 26 by axis. Of two sites it is on the one that is lowest at a charge of +2, by 0.35 eV in PBEsol. Its other charges were started only there, and on another site its levels may differ.", "VASP then ran DD-RSH-CAM on seven of the defect's structures and on the perfect cell, with the atoms held. Those are the states that were stable in r²SCAN or might become so, and the hybrid hasn't tested any other charge. The valence-band top is the perfect cell's highest level, moved by r²SCAN's step from its k-point to the true top, and the gap of 7.5 eV is DD-RSH-CAM's by our DFT code. These values leave out spin–orbit coupling, which narrows the ground state's gap by 0.04 eV. DD-RSH-CAM's share of exact exchange falls from 100% at short range to 22% at long range, which is the inverse of the crystal's electronic permittivity, and is half way between at 0.3 Å. Where a band edge is made of d levels whose shell isn't full, DD-RSH-CAM's gap can be far too wide: by 1 to 3 eV in the monoxides from MnO to NiO (Liu et al., 2020, J. Phys.: Condens. Matter 32, 015502). In our tests it is 0.7 eV too wide in TiO₂, whose shell is empty, and in LiCoO₂, whose cobalt has no moment, it is 6.5 eV where HSE06 gives 4.2.", "The study in r²SCAN has these doubts. The closed shell at a charge of −2 came out unstable beside a stable open one, from whose structure it wasn't started. So a lower form or spin of it may have been missed, and its energy and levels aren't settled. A charge more negative than −2 would be unusual for this defect, and isn't counted. Whether a charge more negative than −2 is stable isn't known, since that turns on an energy that this method can't give. The hybrid ran only on its structures, so a level beside a charge of −2 and −3 isn't settled here either.", "As the Fermi level rises through the gap, the defect's charge seems to go from +2 to 0, then −3, then −4. (+2/0) lies 3.85 eV above the valence-band top and 3.66 eV below the conduction-band bottom. It takes more than one electron at once (negative U), and there the charge +1 lies 0.61 eV higher. (0/−3) isn't settled, and came out 6.13 eV above the valence-band top and 1.37 eV below the conduction-band bottom. It takes more than one electron at once (negative U), and there the charge −1 lies 0.48 eV higher and −2 lies 0.81 eV higher. (−3/−4) isn't settled, and came out 6.74 eV above the valence-band top and 0.77 eV below the conduction-band bottom.", "Counting from the valence-band top, the study from r²SCAN's energies, in HSE06's gap of 6.4 eV, has (+2/0) at 2.88 eV; (0/−3) at 5.31 eV; (−3/−4) at 5.94 eV. That puts (+2/0) 3.50 eV, (0/−3) 1.08 eV and (−3/−4) 0.45 eV below HSE06's conduction-band bottom. Not all of that study's levels are settled.", "At a charge of +2, its nearest Ge (at first 1.77 Å away) moves about 0.65 Å outwards. At a charge of 0, its nearest Ge (at first 1.77 Å away) moves about 0.3 Å inwards. At a charge of −3, with one unpaired electron and 57% of the atoms' spin on one Hf and one Ge, its nearest Ge (at first 1.77 Å away) moves about 0.4 Å inwards. At a charge of −4, its nearest Ge (at first 1.77 Å away) moves about 0.4 Å inwards.", "At a charge of −4, DD-RSH-CAM leaves a force of 0.8 eV/Å, net of any in the perfect cell, on an atom, so that state might gain up to some tenths of an eV by relaxing.", "At a charge of −3 or −4 the defect has more electrons than its kind usually holds. The extra electrons may be trapped on the host's atoms beside it, and no run shows whether they would be lower if trapped far away."]}, "run_times": {"this_property": ["Our DFT code, r²SCAN DFPT permittivity and Born charges with their ground state (12 atoms, 75 k-points, further k-points of its own for the field's response): 17 s on 4 vCPUs (Intel Xeon 6975P-C).", "Our DFT code, RPA@r²SCAN dielectric matrix at one q-point with its ground state (12 atoms, 9 k-points, 1,164 empty bands, 150 eV screening cutoff): 25 s on 16 vCPUs (AMD EPYC).", "Our DFT code, DD-RSH-CAM single point (12 atoms, 75 k-points): 24 s on 16 vCPUs (AMD EPYC).", "Our DFT code, DD-RSH-CAM's screened stand-in single point with band energies (12 atoms, 75 k-points, bands at 6 k-points): 72 s on 16 vCPUs (AMD EPYC).", "Our DFT code, HSE06 single point with band energies (12 atoms, 75 k-points, bands at 6 k-points): 70 s on 16 vCPUs (AMD EPYC).", "Our DFT code, r²SCAN single point with band energies (12 atoms, 147 k-points, bands at 4 k-points): 12 s on 4 vCPUs (Intel Xeon Platinum 8259CL).", "Our DFT code, r²SCAN DFPT Γ-point phonons, permittivity and Born charges with their ground state (12 atoms, 75 k-points, further k-points of its own for the field's response): 65 s on 4 vCPUs (Intel Xeon 6975P-C).", "pydefect, finite-size charge corrections, 30 runs: 2 to 4 s each on 4 vCPUs, summing to 76 s.", "Its runs, timed or not, include those on the perfect crystal, and the semilocal search for the defect's structures."]}}